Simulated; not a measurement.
{"formula": "CuSbS2", "space_group": "Pnma", "property": "the gap, split-off energies, and Rashba and valley splittings of an insulator", "method": {"name": "a study of the band edges with spin–orbit coupling, starting from the crystal as relaxed in r²SCAN+rVV10", "program": "dft", "settings": {"functional": "r2SCAN"}, "run_in": "r²SCAN with spin–orbit coupling", "as_run": ["The DFT code calculated the crystal again in r²SCAN with spin–orbit coupling, self-consistently and with no atom moved."], "in_general": "The DFT code finds the band edges self-consistently with spin–orbit coupling, on the ground state's structure. A Rashba or other linear coefficient is half the slope at which the spins' branches part, from where time reversal joins them. In r²SCAN, split-off energies lie typically 5% under the measurements in Carrier and Wei (arXiv:cond-mat/0403409). One giant Rashba splitting matches Sakano's photoemission (arXiv:1205.3005). The gaps are too narrow. The DFT code gives the levels and spins. Our own scripts take their differences and slopes, and take the crystal field out of a split-off energy by Hopfield's model."}, "notes": ["The DFT code calculated the crystal again in r²SCAN with spin–orbit coupling, self-consistently and with no atom moved.", "The crystal has an inversion, which with time reversal keeps every level twofold, so no band's spins are split."], "structure": {"cell": {"a": 6.045, "b": 3.772, "c": 14.409}, "sites": [["Cu", "4c", 0.2458, 0.25, 0.1736], ["Sb", "4c", 0.2738, 0.25, 0.9364], ["S", "4c", 0.1216, 0.25, 0.3224], ["S", "4c", 0.378, 0.25, 0.5986]], "relaxed_in": "r²SCAN+rVV10", "starting_structure": "a measured one from the Crystallography Open Database"}, "values": {"band_gap_with_spin–orbit_coupling_in_r²SCAN_in_eV": 0.99, "split-off_energy_of_the_valence_edge_in_r²SCAN_in_eV": null, "spin_splitting_at_the_valence_edge_in_r²SCAN_in_meV": 0, "linear_coefficient_of_the_valence_edge's_spin_splitting_in_r²SCAN_in_eV_Å": 0, "share_of_Rashba's_pattern_in_the_valence_edge's_spins_in_r²SCAN_in_%": 0, "share_of_the_valence_edge's_spins_on_one_axis_in_r²SCAN_in_%": null, "overall_share_of_the_valence_edge's_spins_on_one_axis_in_r²SCAN_in_%": null, "split-off_energy_of_the_conduction_edge_in_r²SCAN_in_eV": null, "spin_splitting_at_the_conduction_edge_in_r²SCAN_in_meV": 0, "linear_coefficient_of_the_conduction_edge's_spin_splitting_in_r²SCAN_in_eV_Å": 0, "share_of_Rashba's_pattern_in_the_conduction_edge's_spins_in_r²SCAN_in_%": 0, "share_of_the_conduction_edge's_spins_on_one_axis_in_r²SCAN_in_%": null, "overall_share_of_the_conduction_edge's_spins_on_one_axis_in_r²SCAN_in_%": null, "valley_splitting_of_the_valence_edge_in_r²SCAN_in_meV": 0}, "notes_on_the_results": {"notes": ["Band gap with the coupling: 0.99 eV, indirect, from Γ to a point near k = (0.48, 0.47, 0.47), against 1.00 eV without it. Here k is in the reciprocal axes of the conventional cell.", "Without the coupling, neither edge is a threefold level that lies clear of the other bands, so no split-off energy is given."]}, "run_times": {"this_calculation": ["r²SCAN single point, 2 runs (16 atoms): 7 s (30 k-points) and 17 s (120 k-points) on 4 vCPUs (AMD EPYC).", "r²SCAN single point with band energies (16 atoms, 30 k-points, bands at 56 k-points): 15 s on 16 vCPUs (Intel Xeon).", "r²SCAN single point with band energies, 4 runs (16 atoms, 30 k-points): from 12 s (bands at 15 k-points) to 15 s (bands at 29 k-points) on 4 vCPUs (AMD EPYC), summing to 54 s.", "r²SCAN+SOC single point with band energies (16 atoms, 30 k-points, with a search for the band edges over many further k-points): 7.8 min on 16 vCPUs (AMD EPYC).", "Together these used 2.2 vCPU-hours."]}}